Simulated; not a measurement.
{"formula": "C16H10ClN3O2Zn", "space_group": "P2_1/m", "property": "lattice thermal conductivity", "of": {"temperature_K": 300}, "method": {"name": "the phonons' Boltzmann equation with three-phonon, four-phonon and isotope scattering, and wave-like tunnelling between branches, on forces from r²SCAN+rVV10", "program": "The DFT code, phono3py 4.13 and FourPhonon 1.3, with our own scripts for the force constants", "known_error": "In our tests near 300 K, some in PBEsol, crystals that were too anharmonic for this method or had imaginary modes came out at 0.3 to 4 times the measured value."}, "notes": ["Wavevectors q are in the reciprocal axes of the conventional cell.", "The remaining notes are on the crystal's structure and ground state.", "The gap in r²SCAN+rVV10 is typically 20 to 30% too narrow, by our tests."], "caution": "Some of these results are doubtful; see the notes after them.", "values": {"conductivity_W_per_m_K": null}, "structure": {"cell": {"a": 6.27, "b": 13.008, "c": 8.235, "beta": 102.86}, "sites": [["Zn", "2e", 0.2099, 0.25, 0.2537], ["C", "2e", 0.4534, 0.25, 0.0459], ["C", "2e", 0.6283, 0.25, 0.9487], ["C", "4f", 0.0173, 0.567, 0.2294], ["C", "4f", 0.1099, 0.029, 0.2172], ["C", "4f", 0.1167, 0.6612, 0.1786], ["C", "4f", 0.1491, 0.6106, 0.6701], ["C", "4f", 0.1708, 0.0717, 0.7062], ["C", "4f", 0.2535, 0.5183, 0.6557], ["C", "4f", 0.2865, 0.6579, 0.0939], ["O", "4f", 0.384, 0.1657, 0.0888], ["N", "2e", 0.9656, 0.25, 0.7812], ["N", "4f", 0.029, 0.1167, 0.2655], ["H", "4f", 0.2118, 0.6806, 0.6279], ["H", "4f", 0.2469, 0.1451, 0.6937], ["H", "4f", 0.2543, 0.0383, 0.1678], ["H", "4f", 0.3513, 0.5865, 0.0576], ["H", "4f", 0.398, 0.5186, 0.6041], ["Cl", "2e", 0.4614, 0.25, 0.4959]], "relaxed_in": "r²SCAN+rVV10", "starting_structure": "a measured one from the Crystallography Open Database"}, "ground_state": {"method": "r²SCAN+rVV10", "program": "dft", "energy_above_hull_meV_per_atom": 216, "magnetic_order": "none"}, "notes_on_the_results": {"notes": ["The conductivity isn't settled, since the calculation gives its phonons a mean width of 26.8% of their frequencies, counting none as over 100%, which is too wide for the method, whose limit is 8%. That width may be the method's error, since the crystal has stiff bonds, with phonons up to 3240 cm⁻¹, and where such bonds swing, as in a molecular ion, this method can overstate four-phonon scattering. Without four-phonon scattering, whose calculated rates are unsure once they are so high, the mean width would be 7.2%. The fitted force constants give no imaginary phonon.", "Much of the heat would pass by tunnelling between modes, which this method overestimates in a crystal of weakly bound layers, chains or molecules. The solution itself came to 1.24 W/(m K), as a mean over directions. That and the figures below may be far off, and count as no values. In our tests, crystals that were too anharmonic mostly came out at 0.4 to 0.9 times their measured conductivities, but CuI at 4 times. The force constants were fitted to the forces in 70 randomly displaced supercells, with Born charges found by perturbation theory with r²SCAN.", "By direction, the solution came to 1.32 W/(m K) along a, 1.91 along b and 0.78 along c, and its principal values are 0.22, 1.60 and 1.91. The lowest lies 27° from the normal to a and b. The lowest isn't settled, since much of it is tunnelling between modes, which this method overestimates across weakly bound layers or chains. The middle principal value, 1.60, may be too high, since 91% of it is tunnelling between modes, which this method overestimates across weakly bound chains or molecules.", "The heat capacity is 1.65 MJ/(m³ K). In displacements as large as classical thermal motion's, the cubic forces are 12% of the harmonic ones. The strongest bonds set that figure, which says little of a loosely held atom. Over all the modes, most of which carry little heat, the phonons' widths are on average 26.8% of their frequencies, and would be 7.2% without four-phonon scattering. Four-phonon collisions make 30% of the scattering of those that carry the heat.", "Half of the heat is carried by phonons below 44 cm⁻¹, and nine tenths below 372, in a spectrum that reaches 3240 and whose widest gap runs from 1636 to 3181. Half is carried by free paths of over 2.3 nm, in modes that hold 0.57% of the heat capacity. Half is carried by phonons that are faster than 1.9 km/s, and half by those that live longer than 1.5 ps. These medians follow whichever modes still carry the heat, so more scattering can raise them.", "By frequency, in steps of 50 cm⁻¹ from zero, the shares of the heat are 56, 14, 8, 3, 3, 4, 3, 3, 2 and 2%, with 4% above 500. By branch, counted from the lowest at each wavevector, the first 6 carry 11, 27, 17, 3, 1 and 2%, and the other 192 together 38%.", "These are the 8 modes with the largest shares of the heat on this mesh of 45 wavevectors, each with its number of equivalent wavevectors, its frequency, speed and lifetime, and their joint share: branch 2 at q = (0, 1/3, 1/3), ×4, 43 cm⁻¹, 2.6 km/s, 2.0 ps, 9.5%; branch 2 at q = (0, 0, 1/3), ×2, 35 cm⁻¹, 2.7 km/s, 2.7 ps, 9.4%; branch 3 at q = (0, 0, 1/3), ×2, 44 cm⁻¹, 2.7 km/s, 2.7 ps, 9.3%; branch 1 at q = (0, 0, 1/3), ×2, 17 cm⁻¹, 1.5 km/s, 6.6 ps, 7.1%; branch 3 at q = (1/5, 0, 0), ×2, 39 cm⁻¹, 3.0 km/s, 2.1 ps, 6.4%; branch 2 at q = (1/5, 0, −1/3), ×2, 27 cm⁻¹, 2.2 km/s, 2.2 ps, 4.7%; branch 4 at q = (2/5, 1/3, −1/3), ×4, 51 cm⁻¹, 2.0 km/s, 1.2 ps, 2.3%; branch 1 at q = (1/5, 0, 0), ×2, 21 cm⁻¹, 1.8 km/s, 1.8 ps, 2.0%. The modes nearest Γ also stand for the longer waves that the mesh misses, so their shares, and those of the lowest frequencies, depend on the mesh. The four-phonon rates are sampled at random, so the lifetime and share of a mode that is scattered mostly that way can be far off.", "It would be 18% higher without four-phonon scattering, the same with one isotope of each element, and the same by relaxation times. Tunnelling between modes gives 89% of it, or 1.1 W/(m K), which is left out of the shares of the heat above. Our own correction for the longest sound waves, which phono3py's mesh samples poorly, gives 3% of the conductivity. In grains of 100 nm, whose walls scatter every phonon, it is 1.24 W/(m K), or 100% as much. That includes 1.1 W/(m K) of tunnelling, which was calculated again with the walls' scattering added to the modes' widths. Of the heat in those grains, tunnelling aside, half is carried below 44 cm⁻¹ and nine tenths below 379, and the lowest three branches carry 54%. Tunnelling isn't calculated again for the mean values without four-phonon scattering and with one isotope of each element, but is held at 1.1 W/(m K).", "By the fitted force constants, the lowest optical mode at Γ is 34 cm⁻¹, with 31% of its kinetic energy on C, 29% on Zn, 15% on Cl and 14% on O; and the lowest mode of the waves that double the cell, at q = (0, 1/2, 0), is 15 cm⁻¹, with 46% of its kinetic energy on C, 20% on Zn, 11% on Cl and 10% on N. Under 40 cm⁻¹ the fit can be off by tens of cm⁻¹, and can hide a weak instability. A mode can be low because its atoms are heavy, so these shares needn't show which atom is held most loosely.", "At 300 K its phonons are strongly damped. Heat then also shifts their frequencies, which is left out, and can change the value by a third or more. The widths and the four-phonon share may be too high, and the conductivity too low, since the crystal has stiff bonds, with phonons up to 3240 cm⁻¹, and where such bonds swing, as in a molecular ion, this method can overstate four-phonon scattering. Hydrogen's zero-point motion is large, and its effect on the force constants is left out. In our test, r²SCAN gave LiH 1.5 times its measured conductivity, and NaH 3 times a pressed pellet's.", "In its harmonic spectrum, by frozen waves, a mode at Γ or on the zone's boundary is too soft, beside the calculation's noise, to be sure of its frequency or that it's real.", "The remaining notes are on the crystal's structure and ground state.", "Its volume ends 5% smaller than in the measured structure from which it began. The calculation leaves out thermal and zero-point expansion."]}, "run_times": {"this_property": ["Drawing of randomly displaced supercells: 14 s on 4 vCPUs (AMD EPYC).", "r²SCAN+rVV10 single point, 74 runs: from 9 s (198 atoms, 2 k-points) to 1.8 min (330 atoms, 6 k-points) on 16 vCPUs (Intel Xeon), summing to 40 min.", "r²SCAN DFPT permittivity and Born charges with their ground state (66 atoms, 24 k-points, further k-points of its own for the field's response): 54 s on 16 vCPUs (Intel Xeon).", "phono3py and FourPhonon, phonon Boltzmann transport with three-phonon scattering and randomly sampled four-phonon processes, after a fit of force constants to given forces (66 atoms, 45 three-phonon q-points): 33 min on 32 vCPUs (Intel Xeon).", "Together these used 29 vCPU-hours."]}}